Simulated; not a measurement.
{"formula": "Sc4CoCu2Al", "space_group": "R-3m", "property": "orbital make-up of the electronic states", "method": {"name": "r²SCAN, with Löwdin's projections of the states", "program": "our DFT code", "known_error": "In our tests on 61 crystals, our DFT code and VASP agreed within 0.05 eV on a centre and 1 point on a share nine times in ten, but another choice of orbitals often changes a share by 10 to 60% of itself, and typically moves a centre by 0.1 eV, or by 0.3 for an early metal's d and 0.7 for a metal's p."}, "notes": ["Our DFT code projects the states on free atoms' orbitals, made orthogonal by Löwdin's method, and our own script averages over energy, so counts and shares are approximate.", "A shell's centre is the mean energy of the middle 80% of its filled states, over all its element's atoms, and its marks are the means around their 10% and 90% points. Its count includes its share of the bonds, so a formally empty shell has one too.", "Energies are from the Fermi level, and states are counted down to −12 eV, or −17 for Sc 3d and Al 3p. A shell may have gaps between its marks, so its centre is a mean and needn't be a level. Weight in a distant band can pull a mark far out, and the centre too.", "Densities of states are of both spins, and are converged to about 5%, except beside narrow peaks and in dips. Those at the Fermi level are averaged over about 0.1 eV, so beside a steep edge they take in its tail.", "The rest of the states lies in shells that aren't named, such as most elements' outer s, or in no orbital, as between the atoms. Most metals' empty p shells aren't projected on, so their neighbours' counts and shares take in part of that weight.", "The d shell of Sc is wide enough to take in part of the neighbours' states, so its weight in the filled states and at the Fermi level can be too high.", "The remaining notes are on the crystal's structure and ground state.", "r²SCAN puts the magnetic metals Cr, Fe and Co too low in energy beside many of their compounds, so one that has been made can seem unstable, most of all where that element is among its competing phases.", "r²SCAN can give a metal moments that are too large, or that the real one lacks, and can choose the wrong order."], "structure": {"cell": {"a": 4.602, "c": 22.56}, "sites": [["Sc", "6c", 0, 0, 0.1172], ["Sc", "6c", 0, 0, 0.3689], ["Co", "3a", 0, 0, 0], ["Cu", "6c", 0, 0, 0.2434], ["Al", "3b", 0, 0, 0.5]], "relaxed_in": "r²SCAN", "starting_structure": "a calculated one from the Alexandria database"}, "values": {"filled_shells": {"Sc 3d": {"electrons_per_atom": 1.9, "centre_eV": -1.8, "lower_mark_eV": -3.9, "upper_mark_eV": -0.3}, "Co 3d": {"electrons_per_atom": 7.9, "centre_eV": -1.86, "lower_mark_eV": -2.9, "upper_mark_eV": -1.0}, "Cu 3d": {"electrons_per_atom": 9.7, "centre_eV": -3.27, "lower_mark_eV": -3.6, "upper_mark_eV": -2.6}, "Al 3p": {"electrons_per_atom": 2.8, "centre_eV": -2.2, "lower_mark_eV": -4.7, "upper_mark_eV": -0.6}}, "states_at_the_fermi_level_per_eV_per_atom": 0.63, "mean_states_per_eV_per_atom_in_ranges_from_the_fermi_level": {"−1.5 to 0 eV": 0.83, "−0.3 to 0 eV": 0.59, "0 to 0.3 eV": 0.7, "0 to 1.5 eV": 0.69}, "shares_at_the_fermi_level_percent": {"Sc 3d": 59, "Co 3d": 7, "Al 3p": 7, "Cu 3d": 6, "the rest": 22}, "states_at_the_fermi_level_per_eV_per_atom_of_its_element": {"Sc 3d": 0.74, "Co 3d": 0.34, "Cu 3d": 0.14, "Al 3p": 0.33}}, "ground_state": {"method": "r²SCAN", "program": "our DFT code", "energy_above_hull_meV_per_atom": 38, "magnetic_order": "ferrimagnetic"}, "notes_on_the_results": {"notes": ["Within 1.5 eV of the Fermi level the density of states, per eV and atom and averaged over about 0.1 eV, is highest (1.42) at −1.40 eV. It stays above half of that from −1.73 to −0.78 eV, which reaches beyond those 1.5 eV. Within 1.5 eV of the Fermi level it is lowest (0.48) at +0.80 eV."]}, "run_times": {"this_property": ["Our DFT code, r²SCAN single point with density of states (8 atoms, 9×9×9 k-mesh, 17×17×17 k-mesh for the density of states, spin-polarised): 67 s on 16 vCPUs (AMD EPYC)."]}}